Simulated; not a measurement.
{"fragment": "Ru(C2H5)Cl3", "formula": "RuC2H5Cl3", "face": "RuAl(100)", "about": "Part of a network of reactions for the thermal atomic layer deposition of RuAl on itself. The slab was cut from the crystal at rev-vdW-DF2's lattice (a = 2.993 Å), and is 8.8 Å thick, with its lowest 57% of atoms held and Al outermost. In rev-vdW-DF2 it had the lowest surface energy of 8 endings of 5 low-index faces that aren't polar, each in its smallest cell, at chemical potentials midway between those of the film's equilibria with its two neighbouring solids. In rev-vdW-DF2's tests of this slab with Cl, CO and an adatom, a finer k-mesh than the energies' moved an energy of adsorption by up to 0.02 eV (0.9%), a wider cell (where the site was the same) by 0.02 eV (0.9%), and more held layers by 0.02 eV (1.2%), where the percentages are of those energies' mean size.", "method": "Plane-wave PAW DFT. rev-vdW-DF2 made the structures and vibrations, from starts that learned potentials proposed, and r²SCAN+rVV10, optB88-vdW and RPBE are single points on those structures. optB88-vdW is close kin to rev-vdW-DF2, so their agreement shows little, and RPBE has no dispersion, so it binds large fragments too weakly. A star marks what is adsorbed. Each fragment is alone in its cell on a clean face, where a film that grows is crowded and rough. Energies are electronic, with no zero-point energy unless they say so. The slab is Al48Ru36, with its lowest 48 atoms held, in a cell of 1.07 nm² by 27.5 Å, with a dipole correction. Its k-mesh is 2×2 shifted for structures and 3×3 for energies, which are extrapolated from a Gaussian smearing of 0.2 eV. Each energy had a search for lower electronic states. rev-vdW-DF2's also tested for a magnet, and the other methods have spin only where it found one. Free molecules and solids were relaxed in rev-vdW-DF2 too, in cells and meshes of their own, and each method has one cutoff for them and the slab. Atoms count as bonded within 1.22 times the sum of their covalent radii plus 0.1 Å, and hollows of different stacking aren't told apart. Wavenumbers are with the slab held still, so by the reduced mass the stretch of a bond to one of its atoms is too low, by up to about half where that atom is much the lighter.", "search": "The learned potential PET-MAD relaxed 112 starts, which were made by docking it at random sites. It then tried 96 changes to the lowest. Another learned potential relaxed 144 more starts. DFT relaxed 4 of the proposed structures.", "known_errors": ["Against 9 binding energies of H, O and small molecules on Ru, Rh and Ir, derived from measurements, the mean absolute error was 0.33 eV (29% of the mean size) in rev-vdW-DF2, 0.49 (43%) in r²SCAN+rVV10, 0.33 (29%) in optB88-vdW and 0.29 (25%) in RPBE. In rev-vdW-DF2, all of them were too strong. RPBE's error is mostly that of NH₃ and two alkanes, which it binds too weakly or not at all. In rev-vdW-DF2, 7 differences between them of over 0.2 eV (0.61 on average) were 25% off, and 100% had the right sign. So rev-vdW-DF2 missed our pass mark (0.2 eV and 25%, with differences under 50% off and 85% right in sign). Trends between faces are barely tested. No measured case had a halogen, a precursor or a large ligand, or was on Mo or a compound.", "In all 26 whole reactions that were checked against tabulated enthalpies (of metal halides, carbonyls and RuO₄), all four methods put the way from the gaseous precursor to the film too far uphill, by a mean 1.6 to 1.9 eV a molecule (47% to 57% of the mean size). Their spread doesn't show this error, and how it's shared among the steps is unknown.", "A random 75 early fragments were searched again, about three times as hard and from another seed. In rev-vdW-DF2 that found a state over 0.1 eV lower (3% of a mean formation energy) in 6 of them, by at most 0.8 eV. The larger ones among them had had about 50 to 65 starts on PET-MAD, where later ones have 112."], "first_starts_that_became_something_else_on_PET-MAD": {"Ru(C2H5)Cl2* + Cl*": 9, "RuCl2* + C2H5* + Cl*": 1}, "formation_energy_eV": {"reaction": "Ru(solid) + 2 CH4(g) + 3 HCl(g) → Ru(C2H5)Cl3* + 3 H2(g)", "rev-vdW-DF2": -2.86, "r²SCAN+rVV10": -3.03, "optB88-vdW": -3.18, "RPBE": -1.33, "range": "1.85 eV, 71% of their mean size (0.32 eV without RPBE)", "signs": "agree"}, "in_rev-vdW-DF2": {"bonded": "Ru to 4 Al; C to 1 Al; Cl to 1 Al (×3)", "bonds_to_the_slab_Å": {"Ru1–Al(s)": [2.52, 2.87, 2.88, 3.12], "C2–Al(s)": [2.54], "Cl9–Al(s)": [2.27], "Cl10–Al(s)": [2.29], "Cl11–Al(s)": [2.29]}, "own_bonds_Å": {"Ru1–C2": 2.1, "Ru1–C5": 2.38, "C2–C5": 1.51, "Ru1–H7": 1.92, "C5–H7": 1.16, "Ru1–Cl9": 2.54, "Ru1–Cl10": 2.43, "Ru1–Cl11": 2.43}, "bader_charge_e": -2.41, "bader_charges_e": {"Ru1": 0.04, "C2": -0.24, "C5": -0.02, "Cl9": -0.77, "Cl10": -0.73, "Cl11": -0.73}, "work_function_eV": {"clean": 3.36, "with_it": 3.84}, "largest_move_of_a_slab_atom_Å": 0.18, "poses_and_their_eV_above_it_on_the_structures_mesh": [["Ru to 4 Al; C to 1 Al; Cl to 1 Al (×3)", 0.0], ["Ru to 4 Al; Cl to 1 Al (×3)", 0.22]], "structure_Å": "Ru1 0.00 0.00 2.02; C2 0.40 -1.95 2.70; H3 -0.37 -2.73 2.54; H4 1.40 -2.37 2.54; C5 0.26 -1.25 4.03; H6 -0.60 -1.61 4.62; H7 0.02 -0.12 3.93; H8 1.18 -1.24 4.62; Cl9 -0.50 2.46 2.43; Cl10 -2.37 -0.39 2.37; Cl11 2.34 0.56 2.38; Al(s) -0.50 2.46 0.17; Al(s) 2.01 0.77 0.12; Al(s) -2.17 -0.06 0.12; Al(s) 0.33 -1.67 0.17"}, "run_times": ["a search for a fragment's poses with the learned potential PET-MAD (95 atoms): 584 s on 16 vCPUs (AMD EPYC).", "relaxations with a learned potential, and not DFT (95 atoms): 27 s on one shared H100.", "rev-vdW-DF2 relaxation of a slab, 5 runs (84 to 95 atoms): 28 to 479 s each on 16 vCPUs (AMD EPYC, Intel Xeon).", "rev-vdW-DF2 single point on a slab, with a search for lower electronic states, 3 runs (84 to 95 atoms): 16 to 453 s each on 16 vCPUs (AMD EPYC, Intel Xeon).", "r²SCAN+rVV10 single point on a slab, with a search for lower electronic states, 2 runs (84 to 95 atoms): 105 to 128 s each on 16 vCPUs (AMD EPYC).", "optB88-vdW single point on a slab, with a search for lower electronic states, 2 runs (84 to 95 atoms): 30 to 109 s each on 16 vCPUs (AMD EPYC, Intel Xeon).", "RPBE single point on a slab, with a search for lower electronic states, 2 runs (84 to 95 atoms): 25 to 35 s each on 16 vCPUs (AMD EPYC).", "rev-vdW-DF2 force constants of an adsorbate by finite differences in the DFT code, 2 runs (95 atoms): 573 to 817 s each on 16 vCPUs (AMD EPYC, Intel Xeon)."]}